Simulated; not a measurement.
{"formula": "Ba2SmRuO6", "space_group": "Fm-3m", "property": "effective masses", "method": {"name": "r²SCAN without spin–orbit coupling or phonons, as the bare bands' conductivity masses, averaged over each edge's carriers at 300 K", "program": "Our DFT code and BoltzTraP2 26.3.1", "known_error": "We have no test on magnets, whose masses depend strongly on the functional."}, "notes": ["The distance to the next band is the least at one k-point, among the states within 0.1 eV of the edge.", "The masses are averaged over magnetic domains.", "Real 4f levels, which are left out, can lie within the gap, and then take the place of a band edge.", "The moments are held in their order, which a real crystal may have lost at 300 K. Another order, even of nearly the same energy, can halve or double a heavy mass.", "The remaining notes are on the crystal's structure and ground state.", "Sm is calculated as trivalent, with its 4f electrons held in the core, so their moment and levels are left out. Its PAW file is pslibrary's, regenerated with an added f projector that was set by agreement with VASP.", "Sm's empty 4f level may really lie below the conduction band, and narrow the gap.", "r²SCAN can choose the wrong magnetic order, or give one to a crystal that really has none."], "caution": "Some of these results are doubtful; see the notes after them.", "structure": {"cell": {"a": 8.454}, "sites": [["Ba", "8c", 0.25, 0.25, 0.25], ["Sm", "4a", 0, 0, 0], ["Ru", "4b", 0.5, 0.5, 0.5], ["O", "24e", 0.2689, 0, 0]], "relaxed_in": "r²SCAN", "starting_structure": "a calculated one from the Open Quantum Materials Database"}, "values": {"electron_mass_mₑ": 0.83, "electron_density_of_states_mass_mₑ": 1.5, "effective_density_of_conduction_states_at_300_K_per_cm3": 4.5e+19, "distance_to_the_next_conduction_band_of_its_spin_eV": 0.51, "hole_mass_mₑ": 2.7, "hole_density_of_states_mass_mₑ": 3.4, "effective_density_of_valence_states_at_300_K_per_cm3": 1.6e+20, "distance_to_the_next_valence_band_of_its_spin_eV": 0.26}, "ground_state": {"method": "r²SCAN", "program": "our DFT code", "energy_above_hull_meV_per_atom": 0, "magnetic_order_without_4f_moments": "antiferromagnetic"}, "notes_on_the_results": {"notes": ["The gap of these bands, 0.97 eV, is well under HSE06's, 2.23, so their edges may be other states than the real ones, or have other shapes.", "The magnetic cell is twice as large as the crystal's primitive cell. That folds the bands, so the next band can be the same one, brought from another wavevector.", "The remaining notes are on the crystal's structure and ground state.", "Without a U, the gap in r²SCAN of a compound with moments on an open d shell can be several times too narrow.", "The ground state leaves out spin–orbit coupling, which is strong on Ru, and can change or remove the moments, and with them the order and any gap."]}, "run_times": {"this_property": ["Our DFT code, r²SCAN single point with band energies, 5 runs (20 atoms, 150 k-points, spin-polarised): from 26 s (bands at 30 k-points) to 75 s (bands at 320 k-points) on 16 vCPUs (Intel Xeon), summing to 4.4 min.", "BoltzTraP2, band interpolation and Boltzmann transport (20 atoms, 8 bands, 320 irreducible k-points): 6 s on 4 vCPUs (AMD EPYC).", "Together these used 71 vCPU-minutes."]}}